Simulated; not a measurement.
{"formula": "Ho3InN", "space_group": "Pm-3m", "property": "relaxed structure and formation energy", "method": {"name": "r²SCAN", "program": "our DFT code", "known_error": "On compounds of trivalent lanthanides with 4f in the core in our tests, it missed measured volumes by 1.5% and five formation enthalpies by 0.1 eV per atom on average. Its competing phases and elements may have used one too. Put on one zero, their energies agreed within 0.13 meV per atom in nine of ten, but about one magnetic run in fifty ended in another state."}, "notes": ["A learned potential took the relaxation's first steps, and DFT finished it. No distortion of lower symmetry was looked for, except any that an order of spins or orbitals brings, so the crystal may be unstable against one.", "The hull is built from a list of measured and predicted phases of these elements, in the same method. Most of those were relaxed by a learned potential and then loosely by DFT, which in a few left the potential's cell as it was.", "The states at the Fermi level are averaged over about 0.1 eV.", "Our list of phases has no other structure of this formula, so none was compared.", "Ho is calculated as trivalent, with its 4f electrons held in the core, so their moment and levels are left out. Its PAW file is pslibrary's, regenerated with an added f projector that was set by agreement with VASP."], "values": {"formation_energy_eV_per_atom": -1.195, "energy_above_hull_meV_per_atom": 0, "band_gap_eV": 0.0, "states_at_fermi_level_per_eV_per_atom": 0.36, "unenhanced_sommerfeld_coefficient_mJ_per_K2_per_mol_of_atoms": 0.85, "density_g_per_cm3": 9.6, "volume_Å3_per_atom": 21.57, "magnetic_order_without_4f_moments": "none", "dimensions_of_bonding": 3, "is_polar": false, "nearest_neighbours_Å": {"Ho–N": 2.38, "Ho–In": 3.37}, "neighbours": {"Ho": "2 N at 2.38 Å (180° apart), 8 Ho at 3.37 Å and 4 In at 3.37 Å", "In": "12 Ho at 3.37 Å [cuboctahedron]", "N": "6 Ho at 2.38 Å [NHo₆ octahedron]"}, "lowest_mixture_of_other_formulas": [{"formula": "Ho2In", "space_group": "P6_3/mmc", "share_of_atoms": 0.6, "formation_energy_eV_per_atom": -0.468, "structure_is_from": "the Materials Project"}, {"formula": "HoN", "space_group": "Fm-3m", "share_of_atoms": 0.4, "formation_energy_eV_per_atom": -2.032, "structure_is_from": "the Materials Project"}], "energy_above_that_mixture_meV_per_atom": -101}, "measured": ["Measured at an unlisted temperature: a = 4.761 Å (Kirchner et al., Solid State Sciences 5, 1247, 2003; COD 1533899). The relaxed volume is 0.1% smaller.", "Measured: volume 21.59 Å³/atom (diffraction)."], "structure": {"cell": {"a": 4.76}, "sites": [["Ho", "3c", 0, 0.5, 0.5], ["In", "1a", 0, 0, 0], ["N", "1b", 0.5, 0.5, 0.5]], "relaxed_in": "r²SCAN", "before_relaxation": {"source": "a measured one from the Crystallography Open Database", "space_group": "Pm-3m", "cell": {"a": 4.761}, "sites": [["Ho", "3c", 0, 0.5, 0.5], ["In", "1a", 0, 0, 0], ["N", "1b", 0.5, 0.5, 0.5]]}}, "notes_on_the_results": {"notes": ["The formation energy is relative to hcp Ho (with weak ferromagnetic 5d moments in r²SCAN; another order or stacking of that metal may lie slightly lower), tetragonal In and N₂ molecules.", "The relaxed crystal is itself among the listed phases, one from the Materials Project, and the Materials Project or the COD lists a sample in its space group.", "Formation energies here have false steps from one lanthanide to the next. The energy above the hull mostly cancels these steps. These calculations overstate the lanthanides' contraction. In our r²SCAN tests against measured cells, insulators' volumes were typically 2% too large with Pr or Nd and 1 to 2% too small with Dy to Tm, against 0.5% too large with Y, La or Lu.", "No lower state came from starting with parallel spins.", "In r²SCAN the crystal came out without moments, but a metal with much Ho can have a lower state with weak 5d moments, as the element has. Its formation energy, and any height above the hull, would then be slightly too high."]}, "run_times": {"relaxation_and_ground_state": ["Our DFT code, r²SCAN single point, 5 runs (5 atoms): from 7 s (500 k-points, light settings) to 8 s (864 k-points) on 4 vCPUs (AMD EPYC), summing to 38 s.", "Our DFT code, r²SCAN relaxation (5 atoms, 500 k-points, 5 steps): 8 s on 4 vCPUs (AMD EPYC).", "Our DFT code, r²SCAN single point with band energies (5 atoms, 500 k-points, bands at 85 k-points): 11 s on 4 vCPUs (AMD EPYC).", "Together these used 3.8 vCPU-minutes."]}}